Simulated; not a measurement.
{"formula": "Ca3NiSi2", "space_group": "Pnma", "property": "plasma frequency and Fermi velocity", "method": {"name": "r²SCAN", "program": "The DFT code and BoltzTraP2 26.3.1", "known_error": "In our tests on 28 metals, its plasma frequencies missed the measured ones by 13% in the median and were mostly too high, most of all in the magnets Fe and FeSn, at 1.7 and 2.6 times the measured."}, "notes": ["BoltzTraP2 interpolated the bands from 189 irreducible k-points. The sums over the Fermi surface are at 300 K, without spin–orbit coupling. The plasma frequency is Drude's, unscreened. All electrons are taken to have one mean free path λ, which isn't calculated. Correlations that make electrons heavier are left out."], "caution": "Some of these results are doubtful; see the notes after them.", "values": {"plasma_frequency_eV": 2.56, "rms_fermi_velocity_1e5_m_per_s": 2.96, "resistivity_times_mean_free_path_1e-16_ohm_m2": 27.1, "lowest_plasma_frequency_eV": 0.9, "highest_plasma_frequency_eV": 4.22, "resistivity_times_mean_free_path_along_best_axis_1e-16_ohm_m2": 11.3, "resistivity_times_mean_free_path_along_worst_axis_1e-16_ohm_m2": 106}, "structure": {"cell": {"a": 11.464, "b": 4.167, "c": 11.928}, "sites": [["Ca", "4c", 0.0677, 0.25, 0.1176], ["Ca", "4c", 0.1962, 0.25, 0.7982], ["Ca", "4c", 0.3873, 0.25, 0.0529], ["Ni", "4c", 0.127, 0.25, 0.3581], ["Si", "4c", 0.2881, 0.25, 0.4755], ["Si", "4c", 0.4508, 0.25, 0.8119]], "relaxed_in": "r²SCAN", "starting_structure": "a calculated one from the Alexandria database"}, "ground_state": {"method": "r²SCAN", "program": "dft", "energy_above_hull_meV_per_atom": 92, "magnetic_order": "none"}, "notes_on_the_results": {"notes": ["The plasma frequency is 4.22 eV along b, 1.03 along a and 0.90 along c, with a root mean square of 2.56. On their own k-mesh, these sums have 0.68 states per eV and atom at the Fermi level.", "The resistivity times λ is 11.3 × 10⁻¹⁶ Ω m² along b, 76.9 along a and 106 along c, with a harmonic mean of 27.1.", "Its free electrons move almost only along one direction. Such a metal often opens a gap by a Peierls distortion, which needs a larger cell or less symmetry than the relaxation allows."]}, "run_times": {"this_property": ["r²SCAN single point with band energies, 5 runs (24 atoms, 90 k-points): from 11 s (bands at 32 k-points) to 54 s (bands at 189 k-points) on 16 vCPUs, summing to 3.4 min.", "BoltzTraP2, band interpolation and Boltzmann transport, 3 runs (24 atoms, 14 bands): from 3 s (32 irreducible k-points) to 4 s (189 irreducible k-points) on 4 vCPUs (Intel Xeon), summing to 10 s.", "Together these used 55 vCPU-minutes."]}}